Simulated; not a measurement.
{"formula": "Tl4SnSe4", "space_group": "P2_1/c", "property": "Bader charges", "method": {"name": "r²SCAN+rVV10, with Bader's analysis of the density", "program": "our DFT code", "known_error": "In our tests on over 100 crystals, our DFT code's and VASP's mean charges of an element differed by 0.01 e in the median, and by about 0.3 e at most, in perchlorates, where our DFT code's match a calculation with all the electrons."}, "notes": ["A Bader charge is not an oxidation state: in a salt it's usually smaller, and in an alloy it also counts how the atoms share the space.", "Our own script averages the atoms' charges, and gives any maximum of the density on a bond between two like atoms of a non-metal or metalloid to those atoms.", "The values leave out spin–orbit coupling.", "The remaining notes are on the crystal's structure and ground state.", "The gap in r²SCAN+rVV10 is typically 20 to 30% too narrow, by our tests."], "caution": "The crystal's structure or ground state is in some doubt; see the notes after the results.", "values": {"mean_charges_e": {"Tl": 0.53, "Sn": 1.25, "Se": -0.84}, "mean_basin_volumes_Å3": {"Tl": 30.0, "Sn": 20.7, "Se": 33.7}}, "structure": {"cell": {"a": 8.476, "b": 8.413, "c": 15.85, "beta": 102.65}, "sites": [["Tl", "4e", 0.0332, 0.0235, 0.1227], ["Tl", "4e", 0.2051, 0.1042, 0.6344], ["Tl", "4e", 0.3902, 0.6728, 0.6154], ["Tl", "4e", 0.3995, 0.7013, 0.3658], ["Sn", "4e", 0.2035, 0.1156, 0.3784], ["Se", "4e", 0.0672, 0.6885, 0.2195], ["Se", "4e", 0.1736, 0.6263, 0.97], ["Se", "4e", 0.297, 0.1401, 0.9693], ["Se", "4e", 0.4094, 0.056, 0.2876]], "relaxed_in": "r²SCAN+rVV10", "starting_structure": "a calculated one from the Materials Cloud three-dimensional crystals database, as copied in the data set Massive Atomic Diversity"}, "ground_state": {"method": "r²SCAN+rVV10", "program": "our DFT code", "energy_above_hull_meV_per_atom": 0, "magnetic_order": "none"}, "notes_on_the_results": {"notes": ["The remaining notes are on the crystal's structure and ground state.", "Learned potentials relaxed some other structures of this formula and put them higher, and DFT didn't calculate them, so one may still be lower."]}, "run_times": {"this_property": ["Our DFT code, r²SCAN+rVV10 single point with Bader charges (36 atoms, 40 k-points): 48 s on 16 vCPUs (AMD EPYC)."]}}